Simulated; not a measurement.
{"formula": "AgInO(SO4)", "space_group": "C2/c", "property": "Bader charges", "method": {"name": "r²SCAN, with Bader's analysis of the density", "program": "our DFT code", "known_error": "In our tests on over 100 crystals, our DFT code's and VASP's mean charges of an element differed by 0.01 e in the median, and by about 0.3 e at most, in perchlorates, where our DFT code's match a calculation with all the electrons."}, "notes": ["Sites are numbered by element in the order of the structure's list, and are given only where an element's atoms differ by 0.05 e or more.", "A Bader charge is not an oxidation state: in a salt it's usually smaller, and in an alloy it also counts how the atoms share the space.", "Our own script averages the atoms' charges, and gives any maximum of the density on a bond between two like atoms of a non-metal or metalloid to those atoms.", "The remaining notes are on the crystal's structure and ground state.", "r²SCAN puts Cu's and Ag's filled d levels too high, so such a compound's gap is typically 0.8 to 1.5 eV too narrow, and can close."], "values": {"mean_charges_e": {"Ag": 0.74, "In": 2.04, "S": 4.06, "O": -1.37}, "charges_of_unlike_sites_e": {"O1": -1.2, "O2": -1.41, "O3": -1.41}, "mean_basin_volumes_Å3": {"Ag": 19.6, "In": 12.2, "S": 3.5, "O": 14.2}}, "structure": {"cell": {"a": 7.246, "b": 8.998, "c": 7.271, "beta": 115.96}, "sites": [["Ag", "4e", 0, 0.3325, 0.25], ["In", "4a", 0, 0, 0], ["S", "4e", 0, 0.6738, 0.25], ["O", "4e", 0, 0.0885, 0.25], ["O", "8f", 0.0889, 0.2319, 0.6417], ["O", "8f", 0.1609, 0.4242, 0.8997]], "relaxed_in": "r²SCAN", "starting_structure": "a calculated one from the Alexandria database"}, "ground_state": {"method": "r²SCAN", "program": "our DFT code", "energy_above_hull_meV_per_atom": 58, "magnetic_order": "none"}, "run_times": {"this_property": ["Our DFT code, r²SCAN single point with Bader charges (16 atoms, 175 k-points): 9 s on 16 vCPUs (AMD EPYC)."]}}